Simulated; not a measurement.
{"formula": "SnGeO4", "space_group": "Cmmm", "property": "point defect", "of": {"defect": "Ge vacancy"}, "method": {"name": "r²SCAN supercell at one k-point, searched from several starting structures in PBEsol, corrected for its size, and set against HSE06's band edges", "program": "VASP 6.6.1, with our DFT code for the band edges and the permittivity, our DFT code for the search for higher spins, and pydefect 0.10.1 for the correction", "known_error": "This sort of defect wasn't checked systematically, but donors' levels deeper than 0.1 eV were 0.4 eV from measured ones on average, and anion vacancies' 0.6 eV, and localised holes were up to 0.8 eV too deep; formation energies were 0.5 eV off for Schottky and Frenkel pairs, nearly all in halides, and a like calculation of neutral oxygen vacancies was 0.8 eV off."}, "notes": ["Charges from +2 to −4 were calculated, in a supercell of 78 atoms whose images lie 9.7 Å apart. There, at one mean-value k-point, away from Γ, VASP relaxed 58 defect structures with PBEsol, and then, with r²SCAN, the best at each charge that the defect held. A relaxation stops, often at its first step in the second functional, once it is predicted to gain under 4 meV more in the first or 8 meV in the second, and that gain is counted. One that runs out of steps may have up to 50 meV left. The size correction (after Kumagai and Oba) uses a static permittivity of 11.7 to 13.8 by axis.", "At a charge of −2 or above, the vacancy's holes can bond the anions around it in many ways. So further starting structures brought those anions together, or moved one towards the empty site. The most promising new structures, if any, were also relaxed in r²SCAN, and count where it finds them clearly lower. A still lower one isn't ruled out.", "The remaining notes are on the crystal's structure and ground state.", "The gap of an oxide of Zn, Cd, In or tetravalent Sn in r²SCAN is often half the real one."], "caution": "Some of these results are doubtful; see the notes after them.", "structure": {"cell": {"a": 6.428, "b": 6.545, "c": 3.043}, "sites": [["Sn", "2a", 0, 0, 0], ["Ge", "2c", 0.5, 0, 0.5], ["O", "4h", 0.2084, 0, 0.5], ["O", "4i", 0, 0.3166, 0]], "relaxed_in": "r²SCAN", "starting_structure": "a calculated one from the Open Quantum Materials Database"}, "values": {"host_band_gap_eV": 2.97, "stable_charges": null, "transition_levels": [{"charges": "-2/-3", "above_valence_band_eV": null, "below_conduction_band_eV": null}, {"charges": "-3/-4", "above_valence_band_eV": 2.52, "below_conduction_band_eV": 0.45, "kind": "hole localised at the defect"}], "formation_energy_with_fermi_level_at_valence_band_top_eV": {"+2": 6.1, "0": 8.06, "-2": null, "-3": 13.84, "-4": 16.36}, "formation_energy_with_fermi_level_in_mid_gap_eV": null, "growth_for_these_energies": {"favours_the_defect": "most", "chemical_potentials_from_elements_at_0_K_eV": {"Ge": -3.25}, "in_equilibrium_with": ["the phases into which the crystal would decompose, in its place", "O₂ gas at 1000 K and 1 bar", "solid GeO₂ from the Materials Project"]}, "opposite_growth": {"chemical_potentials_from_elements_at_0_K_eV": {"Ge": 0.0}, "in_equilibrium_with": ["the phases into which the crystal would decompose, in its place", "elemental Ge"], "adds_to_formation_energy_eV": 3.25}, "unpaired_electrons": {"-3": null, "-4": null}}, "ground_state": {"method": "r²SCAN", "program": "our DFT code", "energy_above_hull_meV_per_atom": 51, "magnetic_order": "none"}, "notes_on_the_results": {"notes": ["Aligned by the mean electrostatic potential, HSE06's valence-band top lies 0.91 eV below r²SCAN's, and its conduction-band bottom 0.23 eV above r²SCAN's, whose gap is 1.82 eV with the supercell's settings. These values leave out spin–orbit coupling, which hardly changes the ground state's gap. Unless it is said below, a deep level stays put while those edges move, so its depth changes by that edge's shift.", "At the level (−3/−4) the hole is localised on a single O (one with 1 Ge and 1 Sn neighbours). Its energy is taken from the orbital that it empties, in the distorted cell with that orbital filled, since r²SCAN would spread it out, and moves with the valence-band top from r²SCAN to HSE06.", "At a charge of −4, its 6 nearest O (at first 1.87 to 1.94 Å away) move by up to 0.3 Å outwards. At a charge of 0, one O atom nearby moves 1.9 Å, into the empty site, and then has 2 O at 1.41 to 1.55 Å. At a charge of +1, with one unpaired electron and 54% of the atoms' spin on two O, one O atom nearby moves 1.9 Å, into the empty site, and then has 2 O at 1.39 to 1.51 Å. At a charge of +2, with two unpaired electrons and 60% of the atoms' spin on two O, one O atom nearby moves 2.7 Å, into the empty site, and then has 2 O at 1.40 Å. At a charge of −3 the defect has the localised hole. 79% of its orbital is on one O, with 7% on another O nearby. The first O's bond to Ge, of 1.78 Å, lengthens by 0.12 Å, and its bond to Sn, of 1.93 Å, lengthens by 0.11 Å.", "These energies put the crystal 51 meV per atom above its competing phases of other formulas, so it is taken as level with them, which narrows the chemical potentials' range or fixes them.", "Where a closed shell's last filled and first empty orbitals lay close in energy and were at least partly localised, our DFT code relaxed it in r²SCAN both without spin and as a triplet. For the charge of +2, where they lay 0.36 eV apart, the triplet was then relaxed in VASP too, and there it lies 0.08 eV lower than the closed shell, and so takes its place. So the spin at +2 is unsure in r²SCAN. No state with opposed spins and no net moment was sought.", "This method gives each carrier all of its band edge's move from r²SCAN to HSE06, or none of it, though a carrier may really take a part. Carriers that several atoms near the defect share are given none, which may leave the calculated state too low at a charge of +2 and +1. So the energy at a charge of +1 turns on that, and isn't settled. That leaves the list of stable charges and the levels (+2/+1) and (+1/0) unsettled.", "States at a charge of −1 and −2 aren't counted, since this method can't put a further, loosely held hole on the same footing as the trapped first one.", "With the Fermi level at the valence-band top, Sn on Ge's site and a distant vacancy of Sn together seem to cost less, so there this vacancy may turn into such a pair. By this method a hole also traps itself in the perfect crystal, by 0.30 eV, so no more than the rest of its depth binds it to the defect. Whether a charge more positive than −2 is stable isn't known, since that turns on an energy that this method can't give.", "These numbers aren't settled, and are only for information. The charges that came out stable are +2, +1, 0, −3 and −4. Counted from the valence-band top, the runs put the level (+2/+1) at 0.85 eV, the level (+1/0) at 1.12 eV and the level (0/−3) at 1.93 eV.", "O₂ is taken as no richer than at 1000 K and 1 bar, and all else is at 0 K. No growth is in equilibrium with so unstable a crystal. Its own atoms' chemical potentials are on average 0.05 eV higher than those that are used, and one element's may be many times that, which would shift the formation energies, but not the levels.", "The size correction reaches 3.5 eV, so the energy at a charge of −4 is less sure. Each charge's spin was chosen at a k-point that splits degenerate levels, and in PBEsol unless another came close there or a triplet was run as above, so a higher one may be the true one. Only the nearest neighbours are listed, so longer bonds may be left out. HSE06 often makes so wide a gap too narrow, by a few tenths of an eV or, in the widest, by over 2 eV, so levels may lie further from one edge or both than is given, and one just inside the true gap may be missed. The edges' error also passes into the formation energies of charged states, and of those with a shallow or localised carrier.", "Separate calculations, on this crystal or similar ones, suggest that, at a charge of +2, +1, 0, −2, −3 or −4, the vacancy may have a lower structure than this search found. So the values that this is estimated to change most aren't given, and others may be off by some tenths of an eV. The other values and notes are for the structures that were found, which may persist behind a barrier that wasn't calculated."]}, "run_times": {"this_property": ["Our DFT code, r²SCAN single point (6 atoms, 128 k-points): 4 s on 4 vCPUs (Intel Xeon 6975P-C).", "Our DFT code, HSE06 single point (6 atoms, 128 k-points): 8 s on 16 vCPUs (Intel Xeon).", "Our DFT code, r²SCAN single point with band energies (6 atoms, 432 k-points, bands at 4 k-points): 6 s on 4 vCPUs (Intel Xeon 6975P-C).", "Our DFT code, r²SCAN DFPT Γ-point phonons, permittivity and Born charges with their ground state (6 atoms, 216 k-points, further k-points of its own for the field's response): 48 s on 4 vCPUs (Intel Xeon 6975P-C).", "pydefect, finite-size charge corrections, 63 runs: 2 to 6 s each on 4 vCPUs, summing to 2.9 min.", "Our DFT code, r²SCAN relaxation of a supercell's atoms, to compare its spins, 2 runs (77 atoms, 1 k-point): 1.7 min (4 steps) and 6.5 min (spin-polarised, 8 steps) on 4 vCPUs (Intel Xeon).", "Its runs, timed or not, include those on the perfect crystal, and any on an element, but not those behind its hull of competing phases."]}}